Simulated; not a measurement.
{"material": "amorphous SiO₂/largely crystalline HfO₂ with an oxide layer of 50% Lu and 50% Nd", "family": "dipole layers between amorphous silica and largely crystalline hafnia", "design": {"dopant": "Lu", "codopant": "Nd", "share": 50}, "added_cations_1e14_per_cm2": {"Lu": 3.63, "Nd": 3.63}, "method": "Learned potentials made this structure. NEP89 quenched the two films, and PET-MAD relaxed them, and then, with every mass set to 25 u, melted the middle of the stack at 5000 K, held it at 3200 K for 4.5 ps, cooled it to 1400 K in 9 ps and then to 100 K, and relaxed it. r²SCAN in our DFT code at 500 eV (PAW, Γ point, dipole correction) then relaxed it for up to 12 steps, towards 0.12 eV/Å. Atoms tagged 0 stayed where the potentials put them, and those tagged 2 moved as one body. The undoped stacks' and crystalline oxides' values were calculated beforehand in our DFT code, with the same PAW files. A threshold shift is the vacuum step of a blank, which is the same stack with a layer of HfO₂, less this stack's. The learned potential is poor for open 4f shells, so it melted La in place of Nd, and only the DFT relaxation tells the two apart. There Nd is trivalent, with its 4f electrons held in the core, so their levels are left out of the gap.", "check_against_measurements": "This method missed its check: for six elements, differences between mean shifts were 0.32 V off, where 0.25 was allowed and predicting no change gives 0.44. That supports a large change's direction, and not its size. The other quantities are unchecked. No measured shift was compared for Lu. No measured shift was compared for Nd.", "limits": "There is no silicon channel, gate metal or fixed charge, and the layer was put at the interface by hand. The potentials have no explicit long-range electrostatics. PET-MAD's energies favour large dipoles more than r²SCAN's do, so it probably exaggerates differences between layers. The slab's free faces can set its gap. The melt's height is fixed by an assumed volume for each oxide, which the added thickness mostly repeats.", "note": "This is one small glass. Its step scatters from glass to glass by 0.6 to 1.2 V, depending on the layer, so only the mean of many is a prediction. A state's shares are as our DFT code divides it among the atoms, and another division would give other shares.", "caution": "Some of these results are doubtful; see the notes after them.", "zero_of_the_shifts": "The blank only adds HfO₂ to HfO₂, which should shift nothing, yet its vacuum step lies 0.26 ± 0.05 V from that of the stack with no layer, for an unknown cause. So the zero of these shifts is unsure by about that much, and those from the blank were mostly more negative than the measured ones.", "threshold_shift_of_all_cells_V": {"mean": -0.295, "standard_error": 0.064, "cells": 128, "mean_from_the_stack_with_no_layer": -0.03}, "r2SCAN": {"vacuum_step_hafnia_less_silica_eV": -0.639, "slab_gap_eV": 4.031, "highest_filled_state_shares": {"O": 0.89, "Si": 0.0, "Hf": 0.01, "Nd": 0.01, "Lu": 0.09}, "lowest_empty_state_shares": {"O": 0.54, "Si": 0.06, "Hf": 0.29, "Nd": 0.05, "Lu": 0.06}, "threshold_shift_V": -1.288, "largest_force_left_eV_per_angstrom": 0.335, "dopants": {"Lu": {"effective_coordination_number": 5.39, "oxygen_bond_angstrom": 2.224, "share_of_its_oxygens_on_Si": 0.3, "share_of_its_oxygens_on_Hf": 0.6}, "Nd": {"effective_coordination_number": 5.3, "oxygen_bond_angstrom": 2.389, "share_of_its_oxygens_on_Si": 0.4, "share_of_its_oxygens_on_Hf": 0.5}}, "Si_O_Si_bridges": 44, "oxygens_on_one_Si": 8, "O_O_bonds": 0}, "structure_from_the_learned_potentials": {"cell_angstrom": [10.5, 10.5, 29.0], "elements": "O O O O Si O O Si Si Si O O Si O O O O Si Si O O O O O Si Si O Si O O O O O Si Si Si O Si Si Si Si O O O O O O Si O O O O O O O O O O Si Si Si O O Si O O Si O O O Si O O O O O Hf O O Hf O O O O Hf O O O O O O O Hf O Hf O Hf O O Hf O O Hf Hf Hf Hf O Hf Hf O O Hf O O Hf O O O O O O Hf Hf O Hf O O O O O Hf Hf Hf O O Hf O Hf O O Hf O O O Nd O O Nd Nd O O Nd O Lu O Lu Lu O O O Lu O O O", "tags": "10110100000110001001000101100101011111111000110110010101111011101001000121111222212212211111221112221112111221121212212121112112121222221221122211111111111111111111", "positions_angstrom": [[1.608, 6.724, 13.4], [8.428, 9.501, 7.39], [1.57, 2.497, 9.298], [3.746, 8.262, 14.203], [6.46, 1.243, 5.914], [0.578, 4.333, 16.449], [7.334, 5.438, 5.631], [0.918, 10.482, 6.428], [5.293, 10.36, 8.159], [8.407, 6.592, 6.089], [3.147, 2.494, 5.997], [9.859, 5.256, 13.017], [6.273, 9.134, 10.558], [2.041, 4.934, 5.967], [6.105, 4.55, 7.881], [6.341, 0.931, 7.506], [5.44, 10.309, 9.77], [0.314, 2.493, 8.241], [7.405, 8.448, 8.086], [2.004, 8.029, 9.6], [0.814, 1.424, 7.15], [8.409, 8.034, 5.259], [5.873, 8.886, 7.697], [4.954, 5.208, 10.159], [0.693, 5.272, 6.835], [7.563, 0.463, 12.53], [3.067, 0.693, 10.609], [3.574, 0.929, 6.042], [9.287, 2.164, 8.634], [4.439, 2.745, 9.776], [3.861, 0.274, 7.518], [2.477, 8.976, 12.089], [2.281, 0.068, 5.53], [0.776, 9.06, 9.171], [2.932, 7.636, 12.989], [0.214, 6.573, 12.518], [6.238, 5.806, 12.346], [0.865, 6.835, 9.527], [8.583, 2.39, 10.225], [9.708, 3.635, 12.705], [1.925, 10.324, 11.399], [7.872, 6.982, 7.581], [10.147, 10.115, 5.48], [5.003, 0.852, 5.244], [6.679, 9.65, 12.028], [10.123, 7.91, 9.322], [0.218, 3.897, 7.5], [2.9, 2.269, 10.189], [1.503, 0.799, 12.626], [9.927, 5.966, 6.064], [1.153, 6.205, 8.062], [5.356, 7.827, 10.674], [7.592, 0.254, 5.254], [0.643, 6.138, 10.968], [3.555, 4.084, 8.008], [7.208, 3.204, 10.278], [3.701, 6.538, 12.068], [6.354, 1.407, 13.163], [1.944, 2.365, 12.915], [6.264, 4.364, 6.249], [5.13, 6.382, 11.328], [0.712, 10.194, 10.318], [9.819, 7.824, 12.919], [4.898, 4.13, 8.921], [9.729, 3.212, 11.126], [6.743, 2.852, 5.799], [3.355, 4.049, 6.382], [2.579, 3.064, 11.579], [0.94, 9.397, 7.632], [4.732, 4.597, 5.694], [8.635, 9.6, 5.781], [7.544, 8.673, 9.679], [4.582, 9.518, 21.941], [8.457, 7.778, 19.946], [6.031, 4.268, 19.473], [3.092, 6.287, 17.974], [1.498, 9.876, 16.648], [7.351, 0.772, 23.7], [2.053, 9.516, 21.734], [0.811, 2.518, 23.323], [7.35, 7.774, 23.712], [3.131, 4.59, 15.857], [7.35, 4.267, 23.707], [4.907, 4.272, 23.749], [4.494, 7.844, 18.56], [4.907, 7.766, 23.752], [4.586, 2.52, 21.936], [2.95, 7.782, 20.078], [6.019, 0.932, 19.6], [1.055, 8.215, 15.72], [8.374, 5.959, 18.053], [10.121, 0.019, 16.318], [6.056, 2.519, 23.329], [9.829, 9.518, 21.944], [2.065, 2.412, 19.49], [8.495, 0.092, 13.767], [4.97, 0.916, 17.823], [4.908, 0.771, 23.752], [7.302, 6.027, 21.751], [6.054, 9.518, 23.332], [0.432, 6.415, 18.212], [0.696, 0.824, 20.025], [9.818, 0.642, 18.468], [0.805, 6.019, 23.325], [7.27, 2.635, 19.544], [9.674, 4.367, 17.903], [0.795, 4.04, 19.249], [3.467, 7.769, 22.22], [6.05, 6.02, 23.332], [6.365, 2.427, 17.572], [8.504, 4.336, 20.08], [8.714, 7.77, 22.234], [5.833, 7.79, 20.062], [7.3, 9.52, 21.747], [7.042, 6.011, 19.613], [4.584, 6.021, 21.932], [10.163, 4.272, 23.754], [5.623, 9.452, 18.094], [2.104, 7.772, 23.698], [0.439, 9.19, 18.507], [9.83, 6.022, 21.939], [9.342, 7.782, 17.968], [7.038, 9.582, 19.644], [3.29, 0.755, 20.042], [3.47, 4.27, 22.217], [2.654, 0.532, 15.621], [8.95, 2.462, 18.274], [2.057, 2.521, 21.734], [6.084, 3.985, 14.906], [2.104, 4.266, 23.692], [1.942, 5.771, 19.58], [3.472, 0.769, 22.218], [8.718, 4.271, 22.232], [10.164, 0.77, 23.752], [9.833, 2.522, 21.94], [0.809, 9.516, 23.324], [8.473, 0.711, 20.119], [8.721, 0.77, 22.229], [2.104, 0.767, 23.688], [3.165, 4.245, 20.064], [1.981, 9.72, 19.736], [2.054, 6.025, 21.739], [10.161, 7.767, 23.756], [7.306, 2.525, 21.746], [7.878, 5.568, 14.795], [0.558, 3.042, 13.436], [3.518, 2.434, 17.844], [4.314, 0.096, 14.145], [4.919, 4.435, 17.223], [3.07, 9.46, 17.989], [8.365, 9.627, 18.11], [5.929, 3.501, 12.224], [8.3, 1.033, 11.158], [9.633, 9.036, 14.7], [8.454, 3.999, 16.195], [7.213, 2.318, 15.426], [1.731, 6.116, 16.227], [8.29, 3.339, 13.407], [5.537, 0.775, 15.878], [5.799, 6.488, 17.873], [2.101, 2.742, 16.044], [8.797, 7.595, 15.993], [1.143, 1.543, 17.746], [3.099, 2.414, 14.003]]}, "structure_after_r2SCAN": {"cell_angstrom": [10.5, 10.5, 29.0], "elements": "O O O O Si O O Si Si Si O O Si O O O O Si Si O O O O O Si Si O Si O O O O O Si Si Si O Si Si Si Si O O O O O O Si O O O O O O O O O O Si Si Si O O Si O O Si O O O Si O O O O O Hf O O Hf O O O O Hf O O O O O O O Hf O Hf O Hf O O Hf O O Hf Hf Hf Hf O Hf Hf O O Hf O O Hf O O O O O O Hf Hf O Hf O O O O O Hf Hf Hf O O Hf O Hf O O Hf O O O Nd O O Nd Nd O O Nd O Lu O Lu Lu O O O Lu O O O", "tags": "10110100000110001001000101100101011111111000110110010101111011101001000121111222212212211111221112221112111221121212212121112112121222221221122211111111111111111111", "positions_angstrom": [[1.539, 6.706, 13.259], [8.428, 9.501, 7.39], [1.61, 2.439, 9.209], [3.541, 8.235, 14.246], [6.46, 1.243, 5.914], [0.719, 4.137, 15.931], [7.334, 5.438, 5.631], [0.918, 10.482, 6.428], [5.293, 10.36, 8.159], [8.407, 6.592, 6.089], [3.147, 2.494, 5.997], [9.721, 5.357, 12.93], [6.286, 9.105, 10.514], [2.041, 4.934, 5.967], [6.105, 4.55, 7.881], [6.341, 0.931, 7.506], [5.452, 10.301, 9.767], [0.314, 2.493, 8.241], [7.405, 8.448, 8.086], [1.973, 8.015, 9.633], [0.814, 1.424, 7.15], [8.409, 8.034, 5.259], [5.873, 8.886, 7.697], [4.886, 5.176, 10.188], [0.693, 5.272, 6.835], [7.503, 0.536, 12.323], [3.097, 0.722, 10.576], [3.574, 0.929, 6.042], [9.287, 2.164, 8.634], [4.523, 2.673, 9.652], [3.861, 0.274, 7.518], [2.43, 9.131, 12.113], [2.281, 0.068, 5.53], [0.752, 9.031, 9.153], [2.826, 7.703, 12.925], [0.151, 6.586, 12.353], [6.162, 5.862, 12.368], [0.848, 6.815, 9.507], [8.553, 2.453, 10.18], [9.741, 3.71, 12.594], [1.859, 10.428, 11.307], [7.872, 6.982, 7.581], [10.147, 10.115, 5.48], [5.003, 0.852, 5.244], [6.7, 9.606, 11.99], [10.105, 7.882, 9.297], [0.218, 3.897, 7.5], [2.969, 2.274, 10.04], [1.287, 1.046, 12.318], [9.927, 5.966, 6.064], [1.153, 6.205, 8.062], [5.368, 7.803, 10.578], [7.592, 0.254, 5.254], [0.629, 6.007, 10.874], [3.555, 4.084, 8.008], [7.176, 3.248, 10.304], [3.655, 6.679, 11.992], [6.233, 1.435, 12.804], [2.012, 2.505, 12.591], [6.264, 4.364, 6.249], [5.093, 6.405, 11.305], [0.685, 10.228, 10.211], [9.922, 7.989, 12.481], [4.898, 4.13, 8.921], [9.758, 3.257, 11.023], [6.743, 2.852, 5.799], [3.355, 4.049, 6.382], [2.63, 3.262, 11.29], [0.94, 9.397, 7.632], [4.732, 4.597, 5.694], [8.635, 9.6, 5.781], [7.575, 8.669, 9.668], [4.872, 9.335, 21.286], [8.74, 7.603, 19.304], [6.309, 4.125, 18.887], [3.323, 6.088, 17.356], [1.67, 9.656, 16.024], [7.641, 0.589, 23.046], [2.343, 9.333, 21.08], [1.101, 2.336, 22.668], [7.641, 7.591, 23.057], [3.264, 4.393, 15.278], [7.641, 4.084, 23.052], [5.198, 4.089, 23.094], [4.768, 7.629, 17.857], [5.198, 7.583, 23.097], [4.877, 2.338, 21.281], [3.25, 7.621, 19.411], [6.287, 0.71, 19.092], [0.747, 7.94, 15.508], [8.619, 5.866, 17.344], [10.308, -0.071, 15.776], [6.346, 2.336, 22.675], [10.12, 9.335, 21.289], [2.283, 2.235, 18.907], [8.344, 0.312, 13.67], [5.077, 0.693, 17.441], [5.199, 0.588, 23.097], [7.592, 5.844, 21.097], [6.345, 9.335, 22.678], [0.647, 6.194, 17.7], [0.982, 0.636, 19.481], [10.07, 0.452, 17.906], [1.096, 5.836, 22.671], [7.491, 2.432, 18.927], [9.851, 4.2, 17.394], [1.054, 3.826, 18.663], [3.758, 7.586, 21.566], [6.341, 5.837, 22.678], [6.471, 2.218, 17.103], [8.791, 4.193, 19.396], [9.005, 7.587, 21.579], [6.09, 7.53, 19.36], [7.591, 9.337, 21.093], [7.322, 5.848, 18.945], [4.875, 5.838, 21.278], [10.453, 4.09, 23.099], [5.865, 9.27, 17.516], [2.394, 7.589, 23.044], [0.683, 9.028, 17.953], [10.121, 5.839, 21.285], [9.641, 7.647, 17.259], [7.315, 9.364, 19.017], [3.615, 0.566, 19.34], [3.761, 4.087, 21.563], [2.491, 0.414, 14.813], [9.184, 2.24, 17.707], [2.348, 2.338, 21.08], [6.075, 3.822, 14.591], [2.394, 4.083, 23.037], [2.192, 5.582, 18.969], [3.763, 0.586, 21.563], [9.009, 4.088, 21.578], [10.454, 0.587, 23.097], [10.124, 2.34, 21.285], [1.1, 9.333, 22.67], [8.735, 0.498, 19.507], [9.011, 0.587, 21.575], [2.394, 0.584, 23.034], [3.445, 4.069, 19.411], [2.26, 9.543, 19.083], [2.345, 5.842, 21.084], [10.452, 7.584, 23.101], [7.596, 2.342, 21.091], [7.739, 5.525, 14.733], [0.736, 3.303, 13.228], [3.668, 2.274, 17.255], [4.388, 0.034, 13.721], [4.994, 4.191, 16.759], [3.318, 9.331, 17.284], [8.62, 9.453, 17.492], [5.734, 3.559, 12.232], [8.311, 1.01, 10.993], [9.5, 9.084, 14.295], [8.498, 3.802, 15.863], [7.338, 2.132, 15.036], [1.884, 5.894, 15.664], [8.355, 3.255, 13.245], [5.529, 0.595, 15.453], [6.042, 6.27, 17.082], [2.216, 2.562, 15.54], [8.594, 7.614, 15.422], [1.419, 1.238, 17.194], [3.342, 2.34, 13.477]]}, "notes_on_the_results": {"known_limit": "Where our DFT code holds a lanthanide's 4f shell in the core, it uses pslibrary's PAW files with an added f projector. That projector was set by agreement with VASP, so a repeat in VASP isn't wholly independent. "}, "run_times": ["melt and quench of 2 cells with the learned potential PET-MAD, 64 runs (164 atoms): 2,451 to 6,297 s each on 4 vCPUs (AMD EPYC, Intel Xeon).", "r²SCAN relaxation in our DFT code, 128 runs (164 atoms): 128 to 1,250 s each on 16 vCPUs (AMD EPYC, Intel Xeon).", "HSE06 single point in our DFT code, 4 runs (164 atoms): 422 to 1,020 s each on 16 vCPUs (AMD EPYC, Intel Xeon)."]}